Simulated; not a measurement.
{"material": "amorphous Ge₇Te₈₇Se₆", "family": "infrared chalcogenide glasses", "design": {"base": "Te", "second": "Se", "second_percent": 6, "third": "Ge", "third_percent": 7, "fourth": null, "fourth_percent": 0}, "nominal_atomic_percent": {"Ge": 7.0, "Se": 6.0, "Te": 87.0}, "method": "One cell of this glass. A learned potential (a NEP) made a melt of about 100 atoms at 1400 K. The DFT code then cooled it on r²SCAN+rVV10's own forces, from 1200 to 300 K at 14 K/ps under 0.3 GPa, at Γ, with large-core PAW datasets, a cutoff of 300 eV, a smearing of 0.15 eV, steps of 10 fs and a loose convergence of the electrons. It then relaxed the atoms and the volume at 0 K, with its usual datasets. One cell's values scatter about the glass's. The load was chosen to bring six trial glasses near their measured densities when a learned potential cooled them. So fast a quench leaves more disorder than a real glass has, and the composition may really crystallise or unmix. The DFT code calculated the cells in r²SCAN+rVV10 at Γ, without spin. A cell counts as relaxed if no force is over 0.15 eV/Å. A learned potential proposes how the ions follow a strain or a field, and directions in which it slides are pinned. That can leave one cell's modulus a fifth too high. The moduli are Voigt's averages, an upper bound. Neighbours are counted within 0.4 Å of the sum of their covalent radii but not across four-membered rings, and their means are over the atoms. The mean bond length averages each kind of bond's median. The formation energy is from the elements' crystals, in the same build and at the same cutoff but on their own k-meshes, with no correction. The electrons' responses are plain r²SCAN's. ε∞ and the Born charges are by perturbation theory, on a shifted 2×2×2 mesh. The spectrum is the DFT code's, of independent electrons on a 2×2×2 mesh, with the empty bands raised by HSE06's shift. Tauc's line is fitted where α is 100,000 to 400,000 per cm. The index is at 1550 nm, from that spectrum alone. The index leaves out the defects' absorption, below the Tauc gap or under 0.25 eV in r²SCAN. From that cut up to the foot of the range of Tauc's fit, or to 0.2 eV above the cut if that is higher, ε₂ is capped by a curve of Tauc's form, (1 − cut/E)², which is scaled to meet the spectrum there, so that ε₂ falls to zero with no step. That shape is a choice. The cut, and the share of ε₂ that the cap keeps, are the whole glass's. A nearly gapless cell's index can be a fifth from the others'. In plain r²SCAN this cell's gap is 0.32 eV at Γ, but 0.11 eV on the spectrum's mesh, so a gap at Γ overstates its band gap.", "check_against_measurements": "None of these values has been checked against measurements.", "atoms_in_the_cell": {"Ge": 7, "Se": 6, "Te": 87}, "density_g_per_cm3": 5.554, "youngs_modulus_gpa": null, "mean_coordination": 2.18, "mean_bond_length_angstrom": 2.748, "formation_energy_ev_per_atom": 0.097, "refractive_index": 4.534, "tauc_gap_ev": 0.763, "bulk_modulus_gpa": null, "shear_modulus_gpa": null, "hse06_gap_between_levels_at_gamma_ev": 0.471, "failures": ["It gave no response to a field. Its gap in r²SCAN is under 0.25 eV, at Γ or on a 2×2×2 mesh, which is too narrow for a response to a field."], "structure_relaxed_by_dft": {"cubic_cell_side_angstrom": 15.345, "positions_angstrom": {"Ge": [[8.299, 8.936, 8.113], [12.199, 4.43, 8.625], [10.436, 12.134, 7.944], [3.463, 10.978, 7.229], [7.857, 11.204, 11.588], [11.466, 6.688, 0.266], [8.411, 2.952, 6.73]], "Se": [[10.499, 9.803, 8.538], [7.778, 2.993, 2.945], [9.141, 13.709, 9.047], [12.306, 0.548, 13.933], [12.789, 12.545, 8.453], [9.679, 5.614, 14.491]], "Te": [[9.692, 13.735, 15.143], [3.406, 12.262, 11.041], [3.98, 0.538, 7.473], [0.679, 6.761, 11.02], [1.305, 1.854, 4.944], [10.216, 2.854, 2.14], [15.322, 1.911, 0.832], [3.802, 4.949, 3.317], [4.081, 2.596, 5.544], [12.9, 1.2, 11.527], [6.08, 14.185, 6.913], [8.268, 6.519, 9.347], [0.071, 9.52, 8.143], [1.242, 2.042, 9.234], [14.487, 14.965, 14.881], [13.016, 4.696, 0.95], [2.66, 6.353, 12.978], [11.965, 5.307, 11.078], [2.045, 8.762, 14.537], [10.06, 10.491, 3.921], [12.055, 11.372, 2.103], [9.101, 15.185, 11.787], [1.121, 4.202, 3.382], [14.02, 1.598, 3.343], [9.76, 12.818, 5.49], [14.629, 12.899, 12.077], [12.968, 13.709, 5.56], [2.038, 12.574, 14.047], [10.746, 5.99, 7.176], [15.228, 5.46, 14.772], [5.782, 11.672, 14.899], [13.161, 8.084, 14.148], [7.533, 1.184, 4.823], [13.176, 8.12, 7.142], [14.473, 6.13, 5.742], [6.763, 10.875, 8.992], [2.132, 0.376, 11.324], [4.418, 1.681, 12.187], [13.809, 7.667, 2.679], [14.04, 3.726, 11.917], [11.133, 1.968, 8.365], [5.315, 5.275, 14.902], [5.736, 9.916, 12.733], [8.424, 1.353, 13.977], [2.187, 12.766, 8.647], [14.851, 0.055, 8.498], [3.512, 9.08, 3.602], [9.147, 14.427, 2.455], [14.703, 10.138, 11.71], [1.327, 7.051, 1.321], [5.059, 12.038, 5.411], [2.236, 6.773, 8.657], [10.946, 4.135, 4.552], [4.196, 4.923, 9.425], [5.909, 6.48, 10.975], [2.988, 14.435, 0.949], [14.724, 4.499, 8.002], [4.554, 9.058, 8.738], [6.68, 6.327, 1.814], [12.115, 13.221, 10.878], [5.372, 14.305, 13.714], [6.579, 13.41, 2.497], [4.834, 0.219, 3.038], [5.092, 2.681, 0.964], [3.994, 6.878, 5.27], [11.874, 1.71, 5.671], [9.723, 8.601, 11.782], [2.962, 2.036, 14.618], [13.098, 14.229, 2.787], [1.421, 10.137, 5.795], [10.87, 7.634, 2.656], [7.493, 8.997, 5.583], [0.394, 14.155, 6.138], [6.88, 2.066, 8.85], [14.11, 10.257, 3.606], [2.437, 12.189, 2.664], [2.137, 9.782, 11.349], [8.725, 11.181, 14.846], [5.929, 8.928, 2.046], [8.872, 3.377, 10.322], [8.221, 6.429, 4.797], [7.393, 3.685, 12.685], [6.562, 4.884, 6.411], [8.157, 7.615, 13.832], [11.425, 10.176, 13.43], [6.605, 13.84, 11.297], [0.682, 11.169, 0.739]]}}, "notes_on_the_results": {"why_null": "Values of youngs_modulus_gpa, bulk_modulus_gpa and shear_modulus_gpa that aren't known to be sound are left out."}, "run_times": ["melt and quench on a learned NEP in LAMMPS, and an anneal on PET-MAD-S 1.6, of which only 4 hot melts are used here, 6 runs (100 atoms): 640 to 907 s each on 4 vCPUs (AMD EPYC, Intel Xeon).", "r²SCAN+rVV10 dynamics in the DFT code, for one of a quench's four stages, 16 runs (100 atoms): 199 to 378 s each on one H100.", "r²SCAN+rVV10 relaxation, 4 runs (100 atoms): 127 to 364 s each on 8 vCPUs (AMD EPYC).", "r²SCAN optical spectrum and HSE06 levels in the DFT code, 4 runs (100 atoms): 132 to 204 s each on 16 vCPUs (AMD EPYC).", "r²SCAN+rVV10 elastic constants in the DFT code, with the ions' moves proposed by the learned potential PET-MAD-S 1.6, 4 runs (100 atoms): 352 to 829 s each on 16 vCPUs (AMD EPYC, Intel Xeon).", "r²SCAN response to a field in the DFT code (100 atoms): 29 s on one H100.", "r²SCAN+rVV10 force constants in the DFT code, along moves proposed by the learned potential PET-MAD-S 1.6 (100 atoms): 158 s on 16 vCPUs (AMD EPYC)."]}